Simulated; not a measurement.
{"about": "The threshold displacement energy is the least kinetic energy that one atom of a crystal has to be given for a defect to be left behind. It decides which ions and electrons damage the crystal in plasma etching, ion implantation and electron microscopy, and it depends strongly on the direction of the kick.", "case": "P, bonded to 4 In, in InP (zinc blende structure), kicked in one direction (random direction 4, along [1 0.08 0.09], 55° from pointing at a bonded neighbour)", "series": ["Displacing P, bonded to 4 In, in InP (zinc blende structure), as the kick's direction (indexed in cubic axes) changes", "Displacing an atom X, bonded to 4 A, in crystals AX of the zinc blende structure, with the kick's direction fixed (random direction 4, along [1 0.08 0.09], 55° from pointing at a bonded neighbour), as the crystal changes"], "method": "Born–Oppenheimer molecular dynamics in r²SCAN, in VASP (plane waves to 300 eV, the PAW files In_d_GW, P, one mean-value k-point, no spin, and Gaussian smearing of 0.1 eV), in a cell of 144 atoms at the lattice constants of r²SCAN. One atom of the relaxed crystal is given the kick, and our own velocity Verlet integrator moves the atoms on VASP's forces. Friction on the half of the atoms that lie farthest from the kick stands in for the rest of the crystal. A trajectory ends once every atom is back on a site of its own element, though not necessarily its first one, or once the damage has stopped changing. What is left is then relaxed, and counts as damage if an atom is still out of place and the cell lies over 0.5 eV above the perfect one. The kick is raised in strides of 20%, or more while no atom gets far, and the first stride that leaves damage is halved. Where an atom first went over 1.8 bonds and came back, at under two thirds of the threshold, the kicks 9.5% on either side are tried too.", "limits": "The nuclei are classical and start at rest, with no thermal or zero-point motion, which would blur the threshold. The electrons stay in their lowest state without spin, so excited states and doping play no part. The cell as a whole is neutral, though a vacancy and an interstitial in it can take opposite charges. Damage counts as lasting if it's still there at the end, however small the barrier to its healing, so much of it may not survive at room temperature. A stronger kick doesn't always leave more damage, and a narrow window of damage can be missed between the kicks that were tried, or below them.", "tests_of_the_method": "The cell's size, the friction and the rules for ending a trajectory were tested without DFT, on 180 thresholds in eight classical models of Si, diamond, SiC, GaN, CdTe, quartz and MgO, against longer runs in cells of about 4,000 atoms with no friction, and with the damage relaxed in both. Of the thresholds for any damage, 60% were the same and 86% within 20%, but 8% differed by over a factor of 1.5, and those for a vacancy and an interstitial did about as well. In the same models a search in steps of 9.5% found a lower window of damage in a tenth of the cases, a median 30% lower. The PAW files' errors at short range are from two free atoms' energy in r²SCAN, in VASP at 400 eV, less that with all electrons, in PySCF. Of 24 relaxed vacancy–interstitial pairs that were drawn at random (in Al2O3, AlN, GaAs, Ge, MgO, Si3N4, SiC, SiGe, SiO2), and run for 0.5 ps at about 250 K, 24 lasted. ", "lab_check": "In tetrahedral semiconductors this method passed its check against measurements. It sets r²SCAN's least threshold for a vacancy and an interstitial, over 10 to 16 directions, against one study's least threshold for each atom, as measured by irradiation with electrons: Si in Si, 10.4 against 12.9 eV (−19%, Loferski and Rappaport, Phys. Rev. 111, 432 (1958)); Ge in Ge, 9.52 against 14.5 eV (−34%, Loferski and Rappaport, Phys. Rev. 111, 432 (1958)); C in diamond, 31.1 against 35 eV (−11%, Phys. Rev. B 14, 3690 (1976)); C in SiC (3C), 18 against 21 eV (−14%, Limoge, C. R. Physique 9, 370 (2008)); As in GaAs, 10.4 against 10 eV (+4%, Barry et al., IEEE Trans. Nucl. Sci. 37, 1726 (1990)); P in InP, 10.4 against 8 eV (+30%, Massarani and Bourgoin, Phys. Rev. B 34, 2470 (1986)); Ga in GaN, 23.7 against 19 eV (+25%, IEEE Trans. Nucl. Sci. (2002)). The median error is 19%, against a pass mark of 25%. Of the 13 pairs whose measured values differ by a factor of 1.5 or more, 11 are in the right order, against a mark of 80%, and the error in their log ratios is 32% of those ratios' size, against a mark of 50%. Our rule for an empty site was changed after InP's first results had been seen. That is 7 of the 14 atoms that were planned, and the rest were left out for their cost and their little use in chips. Indium in InP wasn't among them, as its two measurements disagree (3 to 4 eV, and 6.7), but our 10.4 eV is at least 55% over both, and with 6.7 the pairs' order would just miss its mark. Our damage may be among any element and has to last only a picosecond or less, whereas a measurement is put down to one element, and sees only defects that last far longer.", "crystal_in_r²SCAN": {"name": "InP (zinc blende structure)", "axes_in_which_directions_are_indexed_Å": {"a": [5.902, 0.0, 0.0], "b": [0.0, 5.902, 0.0], "c": [0.0, 0.0, 5.902]}, "volume_per_atom_Å³": 25.7, "masses_Da": {"In": 114.82, "P": 30.97}, "shortest_distance_between_the_supercell's_images_Å": 17.2, "the_struck_atom's_bonds_Å": {"In": [2.56, 2.56, 2.56, 2.56]}, "the_struck_atom's_Bader_charge": -0.93, "mean_Bader_charges": {"In": 0.93, "P": -0.93}}, "direction": {"name": "random direction 4, along [1 0.08 0.09], 55° from pointing at a bonded neighbour", "unit_vector": [0.992, 0.084, 0.091], "atoms_near_its_line": [{"element": "In", "ahead_Å": 1.45, "aside_Å": 2.1}, {"element": "In", "ahead_Å": 1.48, "aside_Å": 2.09}, {"element": "In", "ahead_Å": 4.65, "aside_Å": 1.52}]}, "threshold_displacement_energy_in_r²SCAN": {"for_any_lasting_damage": {"eV": 19.7, "between_eV": [18.8, 20.6]}, "for_a_vacancy_and_an_interstitial": {"eV": 19.7, "between_eV": [18.8, 20.6]}, "about": "Each is the middle of the two kicks that it lies between. The second needs an empty site: one that is left over when as many sites as possible are each given an atom of their own, within 0.8 of their shortest bond, or 0.65 for an atom of another element that has a nearer site. The second is usually sought up to three times the first, or 153 eV. The first also counts switched bonds and swapped atoms, if they cost over 0.5 eV. Either counts damage among any of the crystal's elements, and not only the struck one."}, "kicks_tried_in_r²SCAN": [{"kick_eV": 6.91, "outcome": "no damage: the crystal healed", "farthest_move_of_the_struck_atom_Å": 1.88, "most_kinetic_energy_of_another_atom_eV": 0.7, "fs": 334, "steps": 94, "drift_in_energy_as_percent_of_the_kick": 1.5}, {"kick_eV": 8.29, "outcome": "no damage: the crystal healed", "farthest_move_of_the_struck_atom_Å": 2.41, "most_kinetic_energy_of_another_atom_eV": 1.2, "fs": 445, "steps": 132, "drift_in_energy_as_percent_of_the_kick": 2.2}, {"kick_eV": 9.95, "outcome": "no damage: the crystal healed", "farthest_move_of_the_struck_atom_Å": 2.86, "most_kinetic_energy_of_another_atom_eV": 1.7, "fs": 487, "steps": 143, "drift_in_energy_as_percent_of_the_kick": 3.5}, {"kick_eV": 11.9, "outcome": "no damage: the crystal healed", "farthest_move_of_the_struck_atom_Å": 3.16, "most_kinetic_energy_of_another_atom_eV": 1.7, "fs": 425, "steps": 134, "drift_in_energy_as_percent_of_the_kick": 2.7}, {"kick_eV": 14.3, "outcome": "no damage: the crystal healed", "farthest_move_of_the_struck_atom_Å": 4.44, "most_kinetic_energy_of_another_atom_eV": 1.8, "fs": 688, "steps": 163, "drift_in_energy_as_percent_of_the_kick": 2.8}, {"kick_eV": 17.2, "outcome": "no damage: the crystal healed", "farthest_move_of_the_struck_atom_Å": 5.11, "most_kinetic_energy_of_another_atom_eV": 2.6, "fs": 591, "steps": 154, "drift_in_energy_as_percent_of_the_kick": 0.9}, {"kick_eV": 18.8, "outcome": "no damage: the crystal healed, after 2 P atoms had changed places", "farthest_move_of_the_struck_atom_Å": 7.03, "most_kinetic_energy_of_another_atom_eV": 2.9, "fs": 1001, "steps": 235, "drift_in_energy_as_percent_of_the_kick": 0.2}, {"kick_eV": 20.6, "outcome": "damage (empty sites: 1 P; atoms between sites or sharing one: 1 In and 1 P)", "farthest_move_of_the_struck_atom_Å": 7.39, "most_kinetic_energy_of_another_atom_eV": 3.0, "stored_energy_eV": 5.86, "fs": 1552, "steps": 354, "drift_in_energy_as_percent_of_the_kick": -1.0}], "course_of_the_weakest_damaging_kick_in_r²SCAN": {"kick_eV": 20.6, "columns": ["fs", "the struck atom's distance from its site, Å", "its kinetic energy, eV", "the cell's potential energy, eV"], "rows": [[3.99, 0.45, 19.62, 0.98], [5.01, 0.56, 19.12, 1.48], [8.15, 0.9, 17.26, 3.31], [11.47, 1.23, 15.45, 5.03], [17.36, 1.79, 13.81, 6.32], [25.93, 2.57, 13.11, 6.66], [38.52, 3.56, 6.28, 12.88], [59.55, 4.4, 0.88, 13.7], [88.29, 4.82, 2.28, 11.7], [130.67, 6.11, 1.02, 13.42], [196.52, 7.28, 0.35, 16.34], [293.7, 6.83, 0.65, 15.05], [436.86, 5.45, 0.35, 13.18], [650.53, 5.57, 1.91, 10.55], [978.29, 5.12, 0.21, 9.85], [1463.53, 4.47, 0.06, 8.51]], "highest_potential_energy": {"eV": 17.16, "as_percent_of_the_kick": 83, "fs": 227.8, "the_struck_atom's_distance_from_its_site_Å": 7.38}, "most_kinetic_energy_of_another_atom": {"element": "In", "eV": 3.02, "fs": 73.3}, "closest_approaches_Å": {"In–In": 2.7, "In–P": 1.85, "P–P": 1.75}, "error_of_the_PAW_files_for_two_free_atoms_that_close_as_percent_of_the_kick": {"In–P": -0.2, "P–P": -0.5}}, "what_it_leaves_in_r²SCAN": {"kick_eV": 20.6, "the_struck_atom_ends": "sharing a site of In with an atom of In, 4.2 Å from its start", "empty_sites": [{"element": "P", "from_the_struck_atom's_site_Å": 0.0}], "atoms_out_of_place": 2, "those_atoms": [{"atom": "the struck P (number 1)", "moved_Å": 4.18, "nearest_site": "In", "from_that_site_Å": 1.4, "from_the_nearest_empty_site_or_its_periodic_image_Å": 4.18, "shares_that_site_with_number": 0, "neighbours_Å": [["P", 2.19], ["P", 2.24], ["In", 2.44], ["In", 3.04], ["In", 3.06]]}, {"atom": "another In (number 0)", "moved_Å": 1.13, "nearest_site": "In", "from_that_site_Å": 1.13, "from_the_nearest_empty_site_or_its_periodic_image_Å": 5.34, "shares_that_site_with_number": 1, "neighbours_Å": [["P", 2.43], ["P", 2.44], ["P", 2.46]]}], "atoms_that_took_a_like_atom's_site": 0, "stored_energy_eV": 5.86, "stored_as_percent_of_the_kick": 28}, "energies_by_method": {"about": "Single points in VASP, without spin, on the r²SCAN structures from the kick of 20.6 eV, each less the perfect cell's energy in the same method. They show how far the methods agree on the energies behind the threshold, and aren't thresholds themselves.", "potential_energy_of_its_highest_frame": {"r²SCAN": {"eV": 17.16}, "PBEsol": {"eV": 15.02, "percent_over_r²SCAN": -12.4}, "RPBE": {"eV": 15.77, "percent_over_r²SCAN": -8.1}, "HSE06": {"eV": 17.75, "percent_over_r²SCAN": 3.4}, "with_other_settings": {"r²SCAN on four k-points": {"eV": 17.07, "percent_over_r²SCAN": -0.5}, "r²SCAN at 500 eV, with the PAW files In_d_GW, P_h": {"eV": 17.21, "percent_over_r²SCAN": 0.3}}, "the_methods_agree_on_its_sign": true}, "energy_stored_in_the_relaxed_damage": {"r²SCAN": {"eV": 5.86}, "PBEsol": {"eV": 5.14, "percent_over_r²SCAN": -12.2}, "RPBE": {"eV": 5.14, "percent_over_r²SCAN": -12.4}, "HSE06": {"eV": 6.01, "percent_over_r²SCAN": 2.5}, "with_other_settings": {"r²SCAN on four k-points": {"eV": 5.78, "percent_over_r²SCAN": -1.3}, "r²SCAN at 500 eV, with the PAW files In_d_GW, P_h": {"eV": 5.95, "percent_over_r²SCAN": 1.5}}, "the_methods_agree_on_its_sign": true}, "spin": "In r²SCAN, a start from parallel moments on the atoms around the damage finds no lower state with spin."}, "projectiles_from_r²SCAN's_threshold_for_any_damage": {"about": "The least energy with which each could hand a free atom of this element 19.7 eV, in one head-on collision. These aren't a real ion's thresholds: it loses energy on its way in and pushes on several atoms at once, but in a compound can hand on more by way of another element's atom.", "ions_eV": {"H": 161.0, "He": 48.6, "B": 25.7, "F": 20.9, "Ar": 20.0, "As": 23.8, "Xe": 31.9}, "electron_keV": 227.0}, "repeats": [{"method": "r²SCAN, with the damage watched for three times the usual time", "about": "Its search began at the main one's two deciding kicks, and has the same steps of 9.5%, so a smaller change may not show. Even two runs of one kick with the same settings can end differently, as tiny differences grow, so a change needn't come from what was altered.", "threshold_for_any_lasting_damage_eV": 19.7, "percent_over_the_main_one": 0, "kicks_that_left_no_damage_eV": [18.8], "kicks_that_left_damage_eV": [20.6]}], "structures": {"about": "Lengths are in Å, positions are Cartesian, and atoms are counted from 0.", "primitive_cell": {"symbols": ["In", "P"], "cell": [[0.0, 2.951, 2.951], [2.951, 0.0, 2.951], [2.951, 2.951, 0.0]], "positions": [[5.9021, 2.951, 2.951], [1.4755, 1.4755, 1.4755]]}, "struck_atom_of_the_primitive_cell": 1, "supercell_in_primitive_vectors": [[-5, 2, 2], [-2, 5, -1], [2, 1, -5]], "struck_atom_of_the_supercell": {"number": 1, "starts_at": [16.231, -10.329, -1.476]}, "supercell_after_the_kick_of_20.6_eV": {"symbols": ["In", "P", "In", "P", "In", "P", "In", "P", "In", "P", "In", "P", "In", "P", "In", "P", "In", "P", "In", "P", "In", "P", "In", "P", "In", "P", "In", "P", "In", "P", "In", "P", "In", "P", "In", "P", "In", "P", "In", "P", "In", "P", "In", "P", "In", "P", "In", "P", "In", "P", "In", "P", "In", "P", "In", "P", "In", "P", "In", "P", "In", "P", "In", "P", "In", "P", "In", "P", "In", "P", "In", "P", "In", "P", "In", "P", "In", "P", "In", "P", "In", "P", "In", "P", "In", "P", "In", "P", "In", "P", "In", "P", "In", "P", "In", "P", "In", "P", "In", "P", "In", "P", "In", "P", "In", "P", "In", "P", "In", "P", "In", "P", "In", "P", "In", "P", "In", "P", "In", "P", "In", "P", "In", "P", "In", "P", "In", "P", "In", "P", "In", "P", "In", "P", "In", "P", "In", "P", "In", "P", "In", "P", "In", "P"], "cell": [[11.8041, -8.8531, -8.8531], [11.8041, -8.8531, 8.8531], [-11.8041, -8.8531, 8.8531]], "positions": [[20.66, -8.87, 1.13], [20.32, -9.46, -1.22], [20.69, -11.92, 3.12], [16.39, -13.02, 1.25], [20.63, -14.79, 5.95], [16.26, -16.16, 4.35], [23.65, -11.84, 5.96], [19.14, -13.34, 4.5], [20.64, -17.73, 8.85], [16.22, -19.18, 7.37], [14.79, -5.97, -2.96], [10.28, -7.33, -4.46], [14.68, -9.27, -0.41], [10.33, -10.3, -1.48], [17.82, -6.11, 0.02], [13.27, -7.4, -1.51], [14.8, -11.82, 2.86], [10.29, -13.28, 1.47], [17.51, -8.82, 3.09], [13.26, -10.35, 1.46], [14.78, -14.72, 5.86], [10.39, -16.21, 4.31], [17.69, -11.8, 5.93], [13.31, -13.26, 4.38], [20.65, -8.86, 5.93], [16.12, -10.36, 4.52], [14.78, -17.67, 8.88], [10.43, -19.17, 7.02], [17.68, -14.76, 8.88], [13.32, -16.22, 7.36], [20.65, -11.81, 8.87], [16.21, -13.28, 7.4], [14.76, -20.67, 11.82], [10.33, -22.07, 10.32], [11.82, -5.94, -0.02], [7.34, -7.41, -1.45], [8.83, -11.8, 2.95], [4.43, -13.32, 1.53], [11.81, -8.86, 2.93], [7.35, -10.32, 1.49], [14.8, -6.04, 2.81], [10.33, -7.41, 1.44], [8.96, -14.73, 5.8], [4.46, -16.41, 4.54], [11.82, -11.79, 5.87], [7.38, -13.31, 4.41], [14.69, -8.86, 5.97], [10.31, -10.32, 4.42], [17.68, -5.89, 5.93], [13.31, -7.4, 4.4], [11.84, -14.75, 8.82], [7.55, -16.36, 7.16], [14.73, -11.81, 8.87], [10.35, -13.28, 7.36], [17.67, -8.86, 8.86], [13.23, -10.34, 7.42], [11.95, -17.7, 11.97], [7.18, -19.34, 10.73], [14.79, -14.62, 11.94], [10.51, -16.06, 10.62], [5.89, -8.83, 2.98], [1.48, -10.3, 1.5], [8.84, -5.95, 2.89], [4.4, -7.32, 1.56], [11.88, -2.97, 2.87], [7.35, -4.42, 1.49], [5.92, -11.84, 5.91], [1.5, -13.3, 4.45], [8.85, -8.83, 5.89], [4.44, -10.34, 4.45], [11.85, -5.92, 5.87], [7.36, -7.33, 4.44], [8.85, -11.82, 8.84], [4.54, -13.41, 7.38], [11.76, -8.85, 8.88], [7.4, -10.34, 7.36], [14.71, -5.87, 8.87], [10.34, -7.36, 7.36], [8.83, -14.65, 11.97], [4.37, -16.49, 10.11], [11.78, -11.79, 11.82], [7.39, -13.34, 10.32], [14.73, -8.84, 11.82], [10.28, -10.33, 10.34], [11.82, -14.73, 14.81], [7.34, -16.23, 13.31], [5.86, -2.95, 2.98], [1.46, -4.43, 1.51], [8.86, -0.02, 2.92], [4.4, -1.48, 1.48], [3.03, -8.85, 5.97], [-1.43, -10.34, 4.49], [5.89, -5.8, 5.9], [1.57, -7.33, 4.54], [8.93, -3.1, 5.66], [4.34, -4.19, 4.63], [3.06, -11.88, 8.82], [-1.49, -13.3, 7.4], [5.95, -8.83, 8.83], [1.55, -10.36, 7.4], [8.87, -5.86, 8.83], [4.48, -7.33, 7.39], [11.77, -2.85, 8.83], [7.47, -4.37, 7.32], [5.9, -11.84, 11.79], [1.54, -13.33, 10.27], [8.81, -8.83, 11.8], [4.49, -10.34, 10.28], [11.8, -5.87, 11.8], [7.39, -7.33, 10.31], [8.82, -11.75, 14.81], [4.41, -13.35, 13.21], [11.76, -8.8, 14.7], [7.35, -10.33, 13.27], [8.82, -14.77, 17.71], [4.38, -16.21, 16.25], [5.88, 2.84, 3.03], [1.45, 1.48, 1.48], [2.86, -2.56, 6.26], [-1.46, -4.36, 4.52], [5.85, -0.37, 6.13], [1.43, -1.45, 4.42], [0.05, -8.85, 8.84], [-4.44, -10.33, 7.4], [3.04, -5.79, 8.86], [-1.48, -7.38, 7.39], [6.18, -2.4, 8.41], [1.46, -4.4, 7.41], [3.02, -8.83, 11.72], [-1.44, -10.33, 10.31], [5.87, -5.76, 11.67], [1.55, -7.34, 10.27], [2.98, -11.83, 14.72], [-1.36, -13.39, 13.13], [5.87, -8.83, 14.72], [1.57, -10.34, 13.18], [5.87, -11.81, 17.74], [1.44, -13.23, 16.22], [-0.04, -2.96, 8.87], [-4.45, -4.42, 7.4], [0.06, -5.87, 11.72], [-4.44, -7.4, 10.33], [0.16, -8.76, 14.57], [-4.39, -10.36, 13.24]]}}, "run_times": ["r²SCAN relaxation of the crystal's own cell in VASP (2 atoms): 157 s on 16 vCPUs (AMD EPYC).", "r²SCAN relaxation in VASP (144 atoms): 1,391 s on 32 vCPUs (AMD EPYC).", "a leg of a r²SCAN trajectory in VASP, 50 runs (144 atoms): 1,183 to 8,019 s each on 32 vCPUs (AMD EPYC, Intel Xeon).", "r²SCAN relaxation after a trajectory, in VASP, 2 runs (144 atoms): 1,007 to 3,070 s each on 32 vCPUs (AMD EPYC, Intel Xeon).", "single points in VASP (r²SCAN, PBEsol, RPBE), 3 runs (144 atoms): 551 to 1,194 s each on 32 vCPUs (AMD EPYC, Intel Xeon).", "single point in VASP (r²SCAN), 7 runs (144 atoms): 632 to 3,670 s each on 32 vCPUs (AMD EPYC, Intel Xeon).", "single points in VASP (r²SCAN, HSE06), 3 runs (144 atoms): 11,129 to 17,966 s each on 32 vCPUs (AMD EPYC).", "r²SCAN single point in VASP, with Bader's charges by critic2 (144 atoms): 715 s on 32 vCPUs (AMD EPYC)."]}